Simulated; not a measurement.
{"material": "amorphous SiO₂/largely crystalline HfO₂ with an oxide layer of 75% Zr and 25% Ce", "family": "dipole layers between amorphous silica and largely crystalline hafnia", "design": {"dopant": "Ce", "codopant": "Zr", "share": 75}, "added_cations_1e14_per_cm2": {"Ce": 1.81, "Zr": 5.44}, "method": "Learned potentials made this structure. NEP89 quenched the two films, and PET-MAD relaxed them, and then, with every mass set to 25 u, melted the middle of the stack at 5000 K, held it at 3200 K for 4.5 ps, cooled it to 1400 K in 9 ps and then to 100 K, and relaxed it. r²SCAN at 500 eV (PAW, Γ point, dipole correction) then relaxed it for up to 12 steps, towards 0.12 eV/Å. Atoms tagged 0 stayed where the potentials put them, and those tagged 2 moved as one body. The undoped stacks' and crystalline oxides' values were calculated beforehand in the DFT code, with the same PAW files. A threshold shift is the vacuum step of a blank, which is the same stack with a layer of HfO₂, less this stack's.", "check_against_measurements": "This method missed its check: for six elements, differences between mean shifts were 0.32 V off, where 0.25 was allowed and predicting no change gives 0.44. That supports a large change's direction, and not its size. The other quantities are unchecked. No measured shift was compared for Ce. No measured shift was compared for Zr.", "limits": "There is no silicon channel, gate metal or fixed charge, and the layer was put at the interface by hand. The potentials have no explicit long-range electrostatics. PET-MAD's energies favour large dipoles more than r²SCAN's do, so it probably exaggerates differences between layers. The slab's free faces can set its gap. The melt's height is fixed by an assumed volume for each oxide, which the added thickness mostly repeats.", "note": "This is one small glass. Its step scatters from glass to glass by 0.6 to 1.2 V, depending on the layer, so only the mean of many is a prediction. A state's shares are as the DFT code divides it among the atoms, and another division would give other shares.", "zero_of_the_shifts": "The blank only adds HfO₂ to HfO₂, which should shift nothing, yet its vacuum step lies 0.26 ± 0.05 V from that of the stack with no layer, for an unknown cause. So the zero of these shifts is unsure by about that much, and those from the blank were mostly more negative than the measured ones.", "threshold_shift_of_all_cells_V": {"mean": -0.289, "standard_error": 0.06, "cells": 124, "mean_from_the_stack_with_no_layer": -0.02}, "r2SCAN": {"vacuum_step_hafnia_less_silica_eV": -1.858, "slab_gap_eV": 1.485, "highest_filled_state_shares": {"O": 0.95, "Si": 0.04, "Hf": 0.0, "Ce": 0.0, "Zr": 0.01}, "lowest_empty_state_shares": {"O": 0.04, "Si": 0.0, "Hf": 0.0, "Ce": 0.96, "Zr": 0.0}, "threshold_shift_V": 0.365, "largest_force_left_eV_per_angstrom": 0.063, "dopants": {"Ce": {"effective_coordination_number": 5.03, "oxygen_bond_angstrom": 2.265, "share_of_its_oxygens_on_Si": 0.17, "share_of_its_oxygens_on_Hf": 0.67}, "Zr": {"effective_coordination_number": 5.15, "oxygen_bond_angstrom": 2.067, "share_of_its_oxygens_on_Si": 0.48, "share_of_its_oxygens_on_Hf": 0.44}}, "Si_O_Si_bridges": 40, "oxygens_on_one_Si": 16, "O_O_bonds": 0}, "HSE06_on_that_structure": {"vacuum_step_hafnia_less_silica_eV": -2.006, "slab_gap_eV": 2.999}, "structure_from_the_learned_potentials": {"cell_angstrom": [10.5, 10.5, 29.0], "elements": "O Si Si O O Si Si O O Si O O Si O O O O O Si O O O O O O O O O Si O O Si O O O Si Si O O O Si O O O Si O O Si O O Si Si Si O Si O O O O Si O O Si Si Si O Si Si O O O O Hf Hf O Hf Hf O O O Hf Hf O O O O O O O O O O Hf O O O Hf Hf Hf O O O O O O Hf O Hf O O O O O O O O O Hf Hf Hf O O O Hf O O O Hf O O Hf Hf Hf O O Hf O O Hf O O Hf O Hf O O Ce O O Zr O O O O O O O O Zr O O O Zr O Zr Zr Ce Zr", "tags": "100010111110100100110000101010101110111100001000010111000110101000100110121112112212122212122221121221112221121211222221211111121211212222111122111111111111111111111111", "positions_angstrom": [[10.142, 0.058, 9.944], [2.773, 7.508, 6.07], [5.548, 6.995, 6.874], [3.584, 1.217, 7.815], [0.695, 2.638, 11.128], [3.217, 6.475, 8.581], [9.912, 5.446, 10.625], [9.134, 4.146, 11.245], [5.679, 7.496, 11.082], [4.839, 8.984, 11.282], [7.544, 2.632, 9.254], [2.497, 7.604, 7.67], [1.934, 1.732, 11.643], [8.548, 8.969, 5.912], [0.393, 4.509, 6.649], [6.336, 6.899, 14.854], [6.854, 7.806, 7.386], [10.115, 5.268, 9.012], [3.984, 0.944, 9.432], [7.004, 5.654, 12.611], [9.142, 8.653, 8.483], [6.147, 5.694, 6.113], [2.276, 0.732, 5.683], [8.913, 0.657, 7.45], [3.122, 2.631, 12.317], [10.33, 0.14, 5.305], [8.844, 1.466, 11.703], [8.212, 4.478, 7.356], [7.562, 6.163, 14.062], [4.796, 1.503, 5.533], [8.991, 6.788, 10.979], [2.027, 4.667, 6.603], [3.139, 6.584, 10.142], [8.495, 9.305, 11.769], [4.66, 9.986, 9.929], [0.05, 9.358, 8.903], [6.05, 3.343, 9.419], [4.552, 5.447, 12.512], [3.416, 8.598, 11.915], [0.194, 8.233, 12.58], [6.69, 4.342, 6.813], [7.545, 0.778, 5.189], [4.416, 7.71, 5.918], [2.776, 3.269, 6.193], [8.793, 0.1, 10.851], [5.593, 3.934, 7.956], [2.401, 5.958, 5.635], [9.656, 5.201, 7.464], [9.346, 6.672, 6.854], [9.92, 2.907, 13.506], [8.824, 0.057, 5.918], [8.51, 9.46, 16.171], [9.156, 7.888, 12.158], [0.915, 8.365, 9.832], [1.202, 10.078, 6.01], [2.55, 5.073, 8.091], [4.798, 6.534, 8.235], [0.802, 5.69, 11.354], [1.313, 0.866, 12.864], [6.364, 1.635, 5.946], [4.978, 2.197, 9.886], [6.475, 1.238, 7.528], [9.771, 2.807, 11.899], [3.366, 1.736, 6.3], [7.773, 1.135, 8.512], [0.888, 9.844, 7.601], [5.799, 5.917, 11.53], [8.456, 7.984, 7.178], [6.737, 3.186, 5.701], [2.628, 1.038, 10.338], [7.598, 0.13, 9.748], [1.851, 8.677, 5.417], [8.064, 3.659, 19.598], [4.662, 2.227, 23.385], [6.357, 10.059, 20.243], [7.242, 0.602, 18.818], [0.132, 0.753, 18.345], [2.911, 1.079, 23.809], [1.71, 9.654, 14.783], [4.7, 6.448, 16.748], [2.909, 10.144, 22.282], [6.414, 10.143, 22.28], [9.58, 1.945, 15.92], [4.662, 3.48, 21.803], [9.406, 7.548, 19.322], [6.414, 8.77, 23.75], [9.912, 8.769, 23.761], [8.173, 8.732, 21.798], [10.299, 10.121, 20.036], [2.91, 6.331, 23.81], [7.11, 9.819, 15.392], [4.662, 0.755, 21.994], [9.909, 4.889, 22.286], [8.161, 6.008, 21.99], [6.413, 1.078, 23.808], [9.797, 9.596, 15.204], [9.646, 6.347, 17.509], [4.661, 7.478, 23.382], [2.976, 6.671, 17.802], [1.154, 8.732, 21.798], [8.164, 3.482, 21.801], [8.156, 7.94, 16.757], [2.904, 7.662, 19.68], [8.015, 5.456, 18.363], [1.161, 0.759, 21.993], [2.908, 4.891, 22.288], [4.66, 6.005, 21.995], [1.115, 4.229, 19.108], [10.186, 4.35, 17.397], [6.413, 3.52, 23.756], [4.571, 8.883, 15.248], [8.164, 0.758, 21.99], [5.985, 10.045, 17.732], [10.377, 6.401, 15.671], [1.16, 3.48, 21.806], [2.907, 8.771, 23.75], [6.411, 6.33, 23.809], [8.164, 2.225, 23.384], [6.411, 4.892, 22.285], [5.922, 8.166, 16.708], [4.663, 8.73, 21.798], [2.306, 7.533, 16.118], [3.961, 8.668, 17.703], [7.601, 6.786, 19.845], [3.972, 2.12, 17.896], [2.536, 4.587, 17.44], [3.267, 10.461, 20.101], [8.163, 7.478, 23.381], [4.022, 4.067, 14.909], [9.907, 3.517, 23.76], [0.858, 8.35, 19.658], [2.874, 9.838, 16.345], [1.158, 7.478, 23.383], [2.858, 4.438, 20.113], [9.908, 6.326, 23.811], [9.912, 10.14, 22.284], [9.911, 1.074, 23.811], [1.159, 6.006, 21.995], [4.578, 9.033, 19.597], [1.224, 9.412, 18.011], [1.335, 3.058, 15.137], [9.888, 3.801, 15.382], [2.911, 3.52, 23.761], [1.161, 2.225, 23.388], [6.629, 5.019, 20.278], [8.959, 1.91, 19.026], [3.89, 2.314, 19.836], [5.578, 9.82, 12.486], [8.65, 7.326, 13.617], [0.684, 7.878, 14.595], [1.318, 2.269, 19.019], [1.575, 0.999, 16.628], [8.789, 10.353, 17.528], [6.108, 7.637, 18.94], [3.923, 0.926, 15.404], [9.851, 4.616, 20.159], [5.872, 1.988, 13.644], [2.138, 6.847, 13.575], [2.979, 2.9, 16.261], [8.249, 4.947, 14.882], [0.966, 6.46, 18.513], [6.418, 2.36, 19.316], [5.541, 0.126, 14.284], [5.981, 4.618, 10.49], [1.83, 7.445, 11.352], [4.638, 3.421, 13.141], [3.974, 6.618, 14.555], [0.537, 1.024, 14.73]]}, "structure_after_r2SCAN": {"cell_angstrom": [10.5, 10.5, 29.0], "elements": "O Si Si O O Si Si O O Si O O Si O O O O O Si O O O O O O O O O Si O O Si O O O Si Si O O O Si O O O Si O O Si O O Si Si Si O Si O O O O Si O O Si Si Si O Si Si O O O O Hf Hf O Hf Hf O O O Hf Hf O O O O O O O O O O Hf O O O Hf Hf Hf O O O O O O Hf O Hf O O O O O O O O O Hf Hf Hf O O O Hf O O O Hf O O Hf Hf Hf O O Hf O O Hf O O Hf O Hf O O Ce O O Zr O O O O O O O O Zr O O O Zr O Zr Zr Ce Zr", "tags": "100010111110100100110000101010101110111100001000010111000110101000100110121112112212122212122221121221112221121211222221211111121211212222111122111111111111111111111111", "positions_angstrom": [[10.126, 0.06, 9.937], [2.773, 7.508, 6.07], [5.548, 6.995, 6.874], [3.584, 1.217, 7.815], [0.578, 2.74, 11.008], [3.217, 6.475, 8.581], [9.902, 5.494, 10.609], [9.067, 4.247, 11.278], [5.766, 7.608, 10.861], [4.873, 9.032, 11.162], [7.554, 2.635, 9.253], [2.497, 7.604, 7.67], [1.922, 1.973, 11.482], [8.548, 8.969, 5.912], [0.393, 4.509, 6.649], [6.381, 7.123, 14.653], [6.854, 7.806, 7.386], [10.115, 5.268, 9.012], [3.963, 0.978, 9.397], [7.025, 5.803, 12.472], [9.142, 8.653, 8.483], [6.147, 5.694, 6.113], [2.276, 0.732, 5.683], [8.913, 0.657, 7.45], [3.066, 2.991, 12.031], [10.33, 0.14, 5.305], [8.775, 1.521, 11.609], [8.212, 4.478, 7.356], [7.586, 6.31, 13.921], [4.796, 1.503, 5.533], [9.015, 6.874, 10.889], [2.027, 4.667, 6.603], [3.163, 6.554, 10.142], [8.458, 9.366, 11.751], [4.556, 9.988, 9.829], [0.05, 9.358, 8.903], [6.055, 3.33, 9.405], [4.561, 5.735, 12.358], [3.545, 8.53, 11.937], [0.231, 8.386, 12.435], [6.69, 4.342, 6.813], [7.545, 0.778, 5.189], [4.416, 7.71, 5.918], [2.776, 3.269, 6.193], [8.758, 0.13, 10.808], [5.593, 3.934, 7.956], [2.401, 5.958, 5.635], [9.656, 5.201, 7.464], [9.346, 6.672, 6.854], [9.823, 2.84, 13.469], [8.824, 0.057, 5.918], [8.528, 9.732, 15.906], [9.2, 7.978, 12.056], [0.95, 8.371, 9.796], [1.202, 10.078, 6.01], [2.55, 5.073, 8.091], [4.798, 6.534, 8.235], [0.781, 5.736, 11.364], [1.432, 1.099, 12.741], [6.364, 1.635, 5.946], [4.994, 2.188, 9.883], [6.475, 1.238, 7.528], [9.682, 2.856, 11.843], [3.366, 1.736, 6.3], [7.773, 1.135, 8.512], [0.888, 9.844, 7.601], [5.837, 6.062, 11.382], [8.456, 7.984, 7.178], [6.737, 3.186, 5.701], [2.596, 1.155, 10.258], [7.558, 0.113, 9.717], [1.851, 8.677, 5.417], [8.114, 4.087, 19.205], [4.71, 2.698, 22.995], [6.377, 10.545, 19.859], [7.212, 1.031, 18.396], [0.13, 1.205, 17.907], [2.959, 1.55, 23.419], [1.724, 9.849, 14.546], [4.738, 6.714, 16.494], [2.957, 10.615, 21.892], [6.463, 10.614, 21.89], [9.83, 2.189, 16.013], [4.71, 3.951, 21.413], [9.465, 7.948, 18.99], [6.462, 9.241, 23.36], [9.96, 9.24, 23.371], [8.221, 9.203, 21.408], [10.338, 10.556, 19.659], [2.958, 6.802, 23.42], [7.132, 10.052, 15.12], [4.71, 1.226, 21.604], [9.958, 5.36, 21.896], [8.21, 6.479, 21.6], [6.461, 1.549, 23.418], [9.817, 9.89, 14.949], [9.706, 6.662, 17.258], [4.71, 7.948, 22.992], [3.037, 6.948, 17.595], [1.202, 9.202, 21.408], [8.212, 3.953, 21.411], [8.243, 8.204, 16.466], [2.918, 8.118, 19.376], [8.02, 5.885, 18.016], [1.209, 1.23, 21.603], [2.956, 5.362, 21.898], [4.708, 6.476, 21.605], [1.15, 4.577, 18.855], [10.14, 4.626, 17.247], [6.461, 3.99, 23.366], [4.607, 9.108, 14.948], [8.212, 1.229, 21.6], [5.906, 10.435, 17.381], [10.45, 6.484, 15.434], [1.209, 3.951, 21.416], [2.956, 9.242, 23.36], [6.46, 6.801, 23.419], [8.212, 2.696, 22.994], [6.46, 5.363, 21.895], [5.952, 8.439, 16.432], [4.711, 9.201, 21.408], [2.333, 7.759, 15.886], [4.001, 8.93, 17.381], [7.658, 7.224, 19.51], [4.085, 2.486, 17.529], [2.55, 4.875, 17.127], [3.339, 10.948, 19.7], [8.211, 7.948, 22.991], [4.114, 4.294, 14.584], [9.956, 3.988, 23.37], [0.884, 8.798, 19.289], [2.941, 10.116, 16.033], [1.206, 7.949, 22.993], [2.956, 4.927, 19.718], [9.957, 6.797, 23.421], [9.96, 10.61, 21.894], [9.96, 1.545, 23.421], [1.207, 6.477, 21.605], [4.609, 9.485, 19.224], [1.219, 9.803, 17.605], [1.344, 3.46, 14.834], [9.963, 4.057, 15.259], [2.96, 3.991, 23.371], [1.209, 2.696, 22.998], [6.665, 5.454, 19.9], [8.931, 2.298, 18.686], [4.06, 2.789, 19.443], [5.635, 9.959, 12.26], [8.738, 7.419, 13.518], [0.715, 8.055, 14.441], [1.35, 2.641, 18.658], [1.741, 1.35, 16.267], [8.733, 10.642, 17.248], [6.16, 8.075, 18.62], [3.988, 1.164, 15.063], [9.867, 5.078, 19.81], [5.891, 2.204, 13.272], [2.086, 6.932, 13.448], [3.001, 3.239, 15.925], [8.25, 5.089, 14.737], [1.027, 6.789, 18.235], [6.411, 2.824, 18.936], [5.578, 0.378, 14.004], [5.926, 4.596, 10.516], [1.867, 7.456, 11.312], [4.684, 3.658, 12.781], [4.017, 6.894, 14.312], [0.552, 1.224, 14.515]]}, "run_times": ["melt and quench of 2 cells with the learned potential PET-MAD, 64 runs (168 atoms): 2,177 to 7,781 s each on 4 vCPUs (AMD EPYC, Intel Xeon).", "r²SCAN relaxation, 128 runs (168 atoms): 385 to 3,536 s each on 16 vCPUs (AMD EPYC, Intel Xeon).", "HSE06 single point, 4 runs (168 atoms): 550 to 2,776 s each on 16 vCPUs (AMD EPYC, Intel Xeon)."]}